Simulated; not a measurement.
{"fragment": "SiH2Cl2", "formula": "SiH2Cl2", "covered_by": "I*, 8 in the cell, or 5.2 a nm²", "face": "NbSi₂(10-12)", "about": "Part of a network of reactions for the thermal atomic layer deposition of NbSi2 on itself. The slab was cut from the crystal at rev-vdW-DF2's lattice (a = 4.810, c = 6.607 Å), and is 7.6 Å thick, with its lowest 52% of atoms held and Si outermost. In rev-vdW-DF2 it had the lowest surface energy, by only 1 to 3%, of 24 endings of 6 low-index faces that aren't polar, each in its smallest cell, at chemical potentials midway between those of the film's equilibria with its two neighbouring solids. In rev-vdW-DF2's tests of this slab with Cl, CO and an adatom, a finer k-mesh than the energies' moved an energy of adsorption by up to 0.006 eV (0.5%), a wider cell (where the site was the same) by 0.01 eV (1.0%), and more held layers by 0.03 eV (2.5%), where the percentages are of those energies' mean size.", "method": "Plane-wave PAW DFT in our DFT code. rev-vdW-DF2 made the structures and vibrations, from starts that learned potentials proposed, and r²SCAN+rVV10, optB88-vdW and RPBE are single points on those structures. optB88-vdW is close kin to rev-vdW-DF2, so their agreement shows little. RPBE has no dispersion, so it binds large fragments too weakly, to the slab and to each other. A star marks what is adsorbed. Energies are electronic, with no zero-point energy unless they say so. PET-MAD ran with D3 dispersion. The slab is Nb27Si60, with its lowest 45 atoms held, in a cell of 1.53 nm² by 25 Å, with a dipole correction. Its k-mesh is 2×2 shifted for structures and 3×3 shifted for energies, which are extrapolated from a Gaussian smearing of 0.2 eV. Each energy had a search for lower electronic states. rev-vdW-DF2's also tested for a magnet, and the other methods have spin only where it found one. In a bond or a structure the slab's atoms are marked (s) and the layer's (l), and z is from the slab's highest atom under the layer alone. Atoms count as bonded within 1.22 times the sum of their covalent radii plus 0.1 Å, and hollows of different stacking aren't told apart. Wavenumbers are with the slab held still, so by the reduced mass the stretch of a bond to one of its atoms is too low, by up to about half where that atom is much the lighter. The layer is held still too, so the stretch of a heavy atom's bond to one of its light atoms can be several times too low. The layer's copies are spectators, and whatever the equation names is added to them. Every structure has that same count, which stay whole on the slab but are arranged anew, and its energy is taken against the layer alone, as its own search arranged it, which needn't be the lowest way. What is added can squeeze the spectators into the rest of a small cell, which can cost more than on a wide face at this coverage. Only a metal atom that is added, bare or in a complex, may bond to spectators, and not if one of its ligands is their like. Any other bond to one counts as another species, and so as another step. Whether such a layer would form, or last at a process's temperature, isn't tested here.", "the_layer_alone_in_rev-vdW-DF2": {"copies_by_their_bonds": {"I to 1 Nb and 1 Si": 6, "I to 1 Si": 2}}, "known_errors": ["Against 9 binding energies of H, O and small molecules on Ru, Rh and Ir, derived from measurements, the mean absolute error was 0.33 eV (29% of the mean size) in rev-vdW-DF2, 0.49 (43%) in r²SCAN+rVV10, 0.33 (29%) in optB88-vdW and 0.29 (25%) in RPBE. In rev-vdW-DF2, all of them were too strong. RPBE's error is mostly that of NH₃ and two alkanes, which it binds too weakly or not at all. In rev-vdW-DF2, 7 differences between them of over 0.2 eV (0.61 on average) were 25% off, and 100% had the right sign. So rev-vdW-DF2 missed our pass mark (0.2 eV and 25%, with differences under 50% off and 85% right in sign). Trends between faces are barely tested. No measured case had a halogen, a precursor or a large ligand, or was on Mo or a compound.", "That check is of clean faces. Among spectators only two values were checked, water's binding among O on Ru and CO's barrier to burning among O on Rh (with 0.44 of a layer, against the measured 0.5), and the mean absolute error was 0.18 eV (20% of the mean size) in rev-vdW-DF2, 0.33 (37%) in r²SCAN+rVV10, 0.18 (21%) in optB88-vdW and 0.27 (30%) in RPBE. These are too few for a pass.", "A lower arrangement may exist. A fragment that is no step's reactant has seldom had such a start.", "Of 161 random states and tops on covered faces, a search twice as long from another seed found one lower by over 0.1 eV for 29 (18%), by 1.12 eV at most, and only a higher one for 25. It found one for 1 of the 2 that had none.", "In 14 random cases with no spin in the narrower cells, VASP's r²SCAN+rVV10 gave the saddles' heights over their two ends within 0.008 eV of this program's on average (1.0% of their mean size), and 0.04 eV at worst."], "search": "The learned potential PET-MAD relaxed 56 starts, and then 72 changes to the lowest. The starts brought the free molecule down onto the layer or into a hole in it, or took its poses from the clean face, so a lower form may lie behind a barrier. Another learned potential relaxed the lowest again. DFT relaxed 6 of the proposed structures.", "reaction": "SiH2Cl2(g) → SiH2Cl2*", "its_energy_eV": {"covered": {"rev-vdW-DF2": -0.51, "r²SCAN+rVV10": -0.53, "optB88-vdW": -0.63, "RPBE": 0.3, "range": "0.93 eV, 189% of their mean size (0.12 eV without RPBE)", "signs": "differ, but only by RPBE's"}, "clean": {"rev-vdW-DF2": -0.94, "r²SCAN+rVV10": -0.94, "optB88-vdW": -0.79, "RPBE": -0.02}}, "rise_from_the_clean_face_eV": {"rev-vdW-DF2": 0.43, "r²SCAN+rVV10": 0.41, "optB88-vdW": 0.15, "RPBE": 0.32, "range": "0.28 eV, 85% of their mean size (0.28 eV without RPBE)", "signs": "agree"}, "in_rev-vdW-DF2": {"bonded": "it lies clear of the slab", "bonded_on_the_clean_face": "Si to 2 Nb and 1 Si; H to 1 Nb (×2)", "bonds_to_the_slab_Å": "none, and the nearest contact is 2.87 Å", "own_bonds_Å": {"Cl1–Si2": 2.06, "Si2–H3": 1.48, "Si2–H4": 1.48, "Si2–Cl5": 2.07}, "bader_charge_e": -0.05, "bader_charges_e": {"Cl1": -0.75, "Si2": 2.73, "H3": -0.64, "H4": -0.63, "Cl5": -0.75}, "work_function_eV": {"the_layer_alone": 4.75, "with_it": 4.8}, "wavenumbers_cm-1": "28 32 37 43 48 113 177 483 541 575 692 813 875 2180 2218", "to_the_nearest_spectators_Å": ["Si2–I(l) 3.89", "Cl1–I(l) 4.05", "Cl5–I(l) 4.06"], "structure_Å": "Cl1 0.00 0.00 4.56; Si2 1.19 -1.13 3.31; H3 1.31 -0.44 2.01; H4 2.47 -1.40 4.00; Cl5 0.26 -2.95 2.95; I(l) 3.91 1.52 2.47; I(l) -2.97 -0.49 1.85; I(l) 1.19 -6.57 1.38"}, "notes": ["SiH2Cl2* is bound differently on the clean face (Si to 2 Nb and 1 Si; H to 1 Nb (×2)), so the two faces' values are of unlike states."], "doubts": ["Some of these results are doubtful; see the notes after them."], "notes_on_the_results": {"doubts": ["SiH2Cl2*, with the layer, moves an atom of the slab by about 0.77 Å, so it doesn't simply lie on the face as that was cut.", "In rev-vdW-DF2 1 of 3 starts of SiH2Cl2* on the clean face didn't stay as they were. The lowest of those became SiHCl2* + H*, 0.22 eV above the given state, which may be short-lived."]}, "run_times": ["a search for a fragment's layers with the learned potential PET-MAD (103 atoms): 1,825 s on 16 vCPUs (AMD EPYC).", "anneals by molecular dynamics, and relaxations with a learned potential, and not DFT (95 atoms): 102 s on one shared H100.", "relaxations with a learned potential, and not DFT, 2 runs (95 to 100 atoms): 1 to 2 s each on one shared H100.", "rev-vdW-DF2 relaxation of a slab in our DFT code, 11 runs (95 to 100 atoms): 98 to 286 s each on 16 vCPUs (AMD EPYC, Intel Xeon).", "rev-vdW-DF2 single point on a slab in our DFT code, with a search for lower electronic states, 3 runs (95 to 100 atoms): 25 to 416 s each on 16 vCPUs (AMD EPYC).", "a search for a fragment's poses with the learned potential PET-MAD (92 atoms): 770 s on 16 vCPUs (AMD EPYC).", "a search for a fragment's poses among spectators with the learned potential PET-MAD, 2 runs (100 atoms): 524 to 713 s each on 16 vCPUs (AMD EPYC).", "r²SCAN+rVV10 single point on a slab in our DFT code, with a search for lower electronic states, 2 runs (95 to 100 atoms): 170 to 252 s each on 16 vCPUs (AMD EPYC).", "optB88-vdW single point on a slab in our DFT code, with a search for lower electronic states, 2 runs (95 to 100 atoms): 76 to 78 s each on 16 vCPUs (AMD EPYC).", "RPBE single point on a slab in our DFT code, with a search for lower electronic states, 2 runs (95 to 100 atoms): 53 to 61 s each on 16 vCPUs (AMD EPYC).", "rev-vdW-DF2 force constants of an adsorbate by finite differences in our DFT code (100 atoms): 708 s on 16 vCPUs (AMD EPYC)."]}